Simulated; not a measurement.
{"formula": "V3Cr3Ga2", "space_group": "Pmm2", "property": "a calculation that gave no result", "of": {"calculation": "the spins' linear response", "settings": {"transition": "Curie", "functional": "r2SCAN"}}, "method": {"name": "the spins' linear response, for the crystal as relaxed in r²SCAN", "program": "dft"}, "notes": ["The remaining notes are on the crystal's structure and ground state.", "r²SCAN puts the magnetic metals Cr, Fe and Co too low in energy beside many of their compounds, so one that has been made can seem unstable, most of all where that element is among its competing phases.", "r²SCAN can give a metal moments that are too large, or that the real one lacks, and can choose the wrong order.", "r²SCAN's large moments on Cr made several metals' volumes over 5% too large in our tests."], "caution": "The crystal's structure or ground state is in some doubt; see the notes after the results.", "structure": {"cell": {"a": 4.703, "b": 4.783, "c": 4.793}, "sites": [["V", "1a", 0, 0, 0], ["V", "2f", 0.245, 0.5, 0.2383], ["Cr", "1a", 0, 0, 0.492], ["Cr", "2h", 0.5, 0.2485, 0.7513], ["Ga", "1b", 0, 0.5, 0.7422], ["Ga", "1c", 0.5, 0, 0.2479]], "relaxed_in": "r²SCAN", "starting_structure": "a calculated one from the Open Quantum Materials Database"}, "ground_state": {"method": "r²SCAN", "program": "dft", "energy_above_hull_meV_per_atom": 80, "magnetic_order": "ferrimagnetic", "kind_of_order_is_decided_in_this_method": false}, "notes_on_the_results": {"notes": ["The calculation in r²SCAN gave no ordering temperature. The response couldn't be completed, as happens where a moment dies on the finer mesh or the state is unstable, so there are no values.", "The remaining notes are on the crystal's structure and ground state.", "Another structure of this formula, one from OQMD in space group R32, lies 38 meV per atom below the crystal.", "The magnetic order is undecided, since the lowest states are too close to rank with confidence.", "In its magnetic order, a distortion shifts atoms by up to 0.06 Å, which is averaged out in the structure that is given."]}, "run_times": {"this_calculation": ["r²SCAN single point (8 atoms, 128 k-points, spin-polarised, light settings): 10 s on 4 vCPUs (AMD EPYC).", "r²SCAN single point with exchange couplings, stopped by an error (8 atoms, 864 k-points, spin-polarised): 12 min on 16 vCPUs (AMD EPYC).", "Together these used 3.2 vCPU-hours."]}}